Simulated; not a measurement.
{"formula": "C14H14Fe2O8Se", "space_group": "P-1", "property": "Mössbauer parameters", "of": {"nucleus": "57Fe"}, "method": {"name": "r²SCAN+rVV10", "program": "dft", "known_error": "In our tests its isomer shifts missed 37 measured ones by 0.07 mm/s on average, and its splittings were typically a quarter off, but far more in FeSi, FeP and FeSe and where d orbitals are nearly degenerate."}, "notes": ["The parameters are for atoms at rest. Velocities are for the γ ray of 14.41 keV. The splitting has the sign of eQVzz, for the excited level's tabulated quadrupole moment Q of +160 mb (Stone, IAEA, INDC(NDS)-0833, 2021). A site's number counts its element's sites in the structure's order.", "The isomer shift is against α-iron, at room temperature, from the density at the nucleus by a straight line that is fitted to the measured shifts of 37 sites.", "Where the asymmetry is near 1, the signs and Vzz's axis say little.", "The remaining notes are on the crystal's structure and ground state.", "In a crystal of molecules, the gap in r²SCAN+rVV10 was typically 35 to 45% narrower than by G₀W₀ in our tests."], "values": {"sites": {"Fe1": {"isomer_shift_mm_per_s": -0.27, "quadrupole_splitting_mm_per_s": -0.48, "Vzz_1e21_V_per_m2": -2.61, "asymmetry": 0.85, "Vzz_axis": "at 81° to its shortest bond (to C)"}, "Fe2": {"isomer_shift_mm_per_s": -0.12, "quadrupole_splitting_mm_per_s": 1.69, "Vzz_1e21_V_per_m2": 9.25, "asymmetry": 0.77, "Vzz_axis": "towards a neighbouring C"}}, "mean_isomer_shift_mm_per_s": -0.2}, "structure": {"cell": {"a": 8.291, "b": 8.322, "c": 13.994, "alpha": 93.86, "beta": 104.89, "gamma": 115.32}, "sites": [["Fe", "2i", 0.0207, 0.3423, 0.2574], ["Fe", "2i", 0.2184, 0.581, 0.8583], ["H", "2i", 0.0394, 0.558, 0.4141], ["H", "2i", 0.0699, 0.3031, 0.5201], ["H", "2i", 0.1335, 0.8419, 0.2], ["H", "2i", 0.183, 0.9, 0.466], ["H", "2i", 0.2102, 0.1915, 0.5445], ["H", "2i", 0.2808, 0.0367, 0.3838], ["H", "2i", 0.3133, 0.4297, 0.5855], ["H", "2i", 0.2951, 0.2358, 0.8196], ["H", "2i", 0.3576, 0.8498, 0.2323], ["H", "2i", 0.354, 0.1702, 0.7164], ["H", "2i", 0.3808, 0.7365, 0.4824], ["H", "2i", 0.4364, 0.682, 0.3752], ["H", "2i", 0.4494, 0.4039, 0.7683], ["H", "2i", 0.5028, 0.9098, 0.423], ["C", "2i", 0.0123, 0.8485, 0.8271], ["C", "2i", 0.0425, 0.5707, 0.3371], ["C", "2i", 0.1461, 0.7766, 0.686], ["C", "2i", 0.1574, 0.2725, 0.6766], ["C", "2i", 0.1743, 0.9044, 0.3868], ["C", "2i", 0.1884, 0.3018, 0.5753], ["C", "2i", 0.2077, 0.7526, 0.3412], ["C", "2i", 0.2145, 0.775, 0.2347], ["C", "2i", 0.2251, 0.3547, 0.3402], ["C", "2i", 0.2695, 0.4427, 0.9399], ["C", "2i", 0.2817, 0.7551, 0.9577], ["C", "2i", 0.3253, 0.2722, 0.7507], ["C", "2i", 0.3923, 0.7705, 0.4096], ["C", "2i", 0.4308, 0.7091, 0.8315], ["O", "2i", 0.0015, 0.1072, 0.6693], ["O", "2i", 0.0308, 0.9706, 0.8801], ["O", "2i", 0.1296, 0.4226, 0.718], ["O", "2i", 0.2534, 0.8461, 0.6443], ["O", "2i", 0.302, 0.3624, 0.9988], ["O", "2i", 0.3273, 0.8704, 0.0243], ["O", "2i", 0.3553, 0.3514, 0.393], ["O", "2i", 0.4344, 0.2131, 0.1884], ["Se", "2i", 0.1032, 0.5356, 0.1455]], "relaxed_in": "r²SCAN+rVV10", "starting_structure": "a measured one from the Crystallography Open Database"}, "ground_state": {"method": "r²SCAN+rVV10", "program": "dft", "energy_above_hull_meV_per_atom": 278, "magnetic_order": "none"}, "notes_on_the_results": {"notes": ["By Löwdin's projections, Fe1's d orbitals hold 6.89 electrons, and dxy + dx²−y² − (dxz + dyz)/2 − dz² is +0.05, with z along the axis of Vzz; Fe2's d orbitals hold 6.86 electrons, and dxy + dx²−y² − (dxz + dyz)/2 − dz² is +0.27, with z along the axis of Vzz. These counts move charge from anions to cations, so they compare only between sites with like neighbours, and to about 0.03 electron. A positive imbalance makes Vzz more positive, but uneven p orbitals, which aren't counted, often outweigh it."]}, "run_times": {"this_property": ["r²SCAN+rVV10 single point with electric field gradients (78 atoms, 60 k-points): 1.7 min on 16 vCPUs (Intel Xeon).", "r²SCAN+rVV10 single point (78 atoms, 60 k-points): 2.4 min on 16 vCPUs (Intel Xeon).", "Together these used 66 vCPU-minutes."]}}